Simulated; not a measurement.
{"formula": "CuGa3P2Se2", "space_group": "P-4m2", "property": "elastic stiffness", "method": {"name": "r²SCAN, from the stresses under strains of about 1% with the atoms relaxed, at 0 K", "program": "dft", "known_error": "In our tests of r²SCAN on semiconductors and insulators without moments, the bulk modulus was typically 6% from the measured one (167 crystals), and the shear modulus 4%, mostly too high (57)."}, "notes": ["The constants are the independent ones, in Voigt's notation, with x along a and y in the plane of a and b.", "The first three moduli are a polycrystal's, as Hill's means of Reuss's and Voigt's bounds, and they give the sound speeds and the Debye temperature. The hydrostatic bulk modulus is a single crystal's, in the limit of zero pressure. The minimum conductivity is Cahill's estimate of what vibrations alone would carry in the same solid fully disordered, at high temperature, and isn't the crystal's.", "An elastically stable crystal can still have unstable vibrations.", "The remaining notes are on the crystal's structure and ground state.", "r²SCAN puts Cu's and Ag's filled d levels too high, so such a compound's gap is typically 0.6 to 1.1 eV too narrow, and can close."], "structure": {"cell": {"a": 3.884, "c": 11.142}, "sites": [["Cu", "1a", 0, 0, 0], ["Ga", "1d", 0, 0, 0.5], ["Ga", "2f", 0.5, 0.5, 0.2578], ["P", "2g", 0, 0.5, 0.3783], ["Se", "2g", 0, 0.5, 0.8745]], "relaxed_in": "r²SCAN", "starting_structure": "a calculated one, made by putting other elements into a structure from the Materials Project or the Crystallography Open Database and relaxing it with the learned potential PET-OMat"}, "values": {"bulk_modulus_GPa": 78.4, "shear_modulus_GPa": 42.4, "young_modulus_GPa": 108, "poisson_ratio": 0.27, "elastically_stable": true, "elastic_constants_GPa": {"C11": 146, "C12": 31.2, "C13": 58.9, "C33": 116, "C44": 53.4, "C66": 29.0}, "density_g_per_cm3": 4.87, "hydrostatic_bulk_modulus_GPa": 78.4, "bulk_modulus_bounds_GPa": [78.4, 78.4], "shear_modulus_bounds_GPa": [40.3, 44.4], "universal_anisotropy_index": 0.51, "bulk_over_shear_modulus": 1.85, "young_moduli_along_x_y_z_GPa": [116, 116, 77.1], "linear_compressibilities_along_x_y_z_per_TPa": [4.21, 4.21, 4.33], "longitudinal_sound_speed_km_per_s": 5.26, "transverse_sound_speed_km_per_s": 2.95, "mean_sound_speed_km_per_s": 3.28, "debye_temperature_K": 354, "minimum_lattice_thermal_conductivity_W_per_m_K": 0.82}, "ground_state": {"method": "r²SCAN", "program": "dft", "energy_above_hull_meV_per_atom": 8, "magnetic_order": "none"}, "run_times": {"this_property": ["r²SCAN relaxation in a fixed cell for the elastic constants, 5 runs (8 atoms, 324 k-points): from 10 s (2 steps) to 85 s (5 steps) on 16 vCPUs, summing to 3.1 min."]}}